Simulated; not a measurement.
{"formula": "Co2ZrAl", "space_group": "Fm-3m", "property": "pair of antisites", "of": {"defect": "Al and Zr on each other's sites", "charge": 0}, "method": {"name": "r²SCAN supercell, relaxed in a fixed cell", "program": "dft", "known_error": "It wasn't checked against measurement; in our tests larger cells changed it by up to 0.52 eV, and may change it by more where the two atoms aren't neighbours or leave their sites."}, "notes": ["Two nearby atoms of unlike elements, from among Al, Co and Zr, were exchanged in an antiferromagnetic supercell of 64 atoms that repeats every 10.5 Å, and all atoms were relaxed in the fixed cell.", "The remaining notes are on the crystal's structure and ground state.", "r²SCAN can give a metal moments that are too large, or that the real one lacks, and can choose the wrong order."], "caution": "The crystal's structure or ground state is in some doubt; see the notes after the results.", "structure": {"cell": {"a": 6.08}, "sites": [["Co", "8c", 0.25, 0.25, 0.25], ["Zr", "4a", 0, 0, 0], ["Al", "4b", 0.5, 0.5, 0.5]], "relaxed_in": "r²SCAN", "starting_structure": "a calculated one from the Materials Project"}, "values": {"energy_to_exchange_two_nearby_atoms_eV": 2.13}, "ground_state": {"method": "r²SCAN", "program": "dft", "energy_above_hull_meV_per_atom": 0, "magnetic_order": "antiferromagnetic"}, "notes_on_the_results": {"notes": ["The cheapest pair is Al–Zr (3.07 Å), whose exchange takes 2.13 eV.", "The mean distance to the atoms that were nearest to each site goes from 2.63 to 2.64 Å with Zr on Al's site (8 Co) and from 2.63 to 2.57 Å with Al on Zr's site (8 Co).", "A learned potential (PET-OMat) gave DFT its first guesses, and found no other low minimum by pushing the atoms around this pair, leaving aside any in which it goes back. Also relaxed: Al–Zr (2.98 Å), 0.01 eV higher. Further pairs were relaxed only with that potential, which puts Al–Co (2.63 Å) and Co–Zr (2.63 Å) higher, though it can misrank them.", "The remaining notes are on the crystal's structure and ground state.", "In its magnetic order, a distortion strains the crystal by up to 2.1%, which is averaged out in the structure that is given."]}, "run_times": {"this_property": ["The learned potential PET-OMat, relaxations of a supercell with an antisite pair (64 atoms, 4 defect positions): 24 s on 16 vCPUs (AMD EPYC).", "r²SCAN relaxation in a fixed cell, 2 runs (64 atoms, 3×3×3 k-mesh, spin-polarised, 4 steps): 85 s to 2.1 min each on 16 vCPUs.", "r²SCAN relaxation in a fixed cell (64 atoms, 3×3×3 k-mesh, spin-polarised, 4 steps): 7 s on one H100 GPU.", "r²SCAN single point, 6 runs (spin-polarised): from 13 s (8 atoms, 1,536 k-points) to 3.2 min (64 atoms, 192 k-points) on 16 vCPUs, summing to 8.5 min.", "r²SCAN single point (8 atoms, 216 k-points, spin-polarised): 9 s on 4 vCPUs (Intel Xeon 6975P-C).", "r²SCAN single point (64 atoms, 192 k-points, spin-polarised): 14 s on one H100 GPU.", "Together these used 3.3 vCPU-hours and 20 s of an H100.", "Its runs, timed or not, include those on the perfect crystal."]}}